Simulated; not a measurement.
{"material": "Cu(001) on W₂C(111) (ζ-Fe₂N structure)", "family": "metal films on conducting carbides and nitrides", "design": {"metal": "Cu(001)", "substrate": "W2C(111)"}, "interface": "Cu(001) on W₂C(111) (ζ-Fe₂N structure)", "metal_structure": "fcc", "model": "A clean film on a clean face, at 0 K. It is strained to a common cell with at least six of its atoms to a layer, and never to a smaller one or a multiple of that, even where the two lattices match, so it usually meets the face at many different sites. The work of adhesion is the work to part them, or twice the metal's surface energy if that is less. The contact angle follows from it by the Young–Dupré equation.", "method": "r²SCAN+rVV10 with PAW at 450 eV, in the DFT code. The learned potential PET-MAD searched for the face's reconstruction and the film's placing, and DFT relaxed the lowest that it found, with the ceramic's lower half held and the film's outer layers rigid. There is no dipole correction. Each material's crystal and surface energy, and an insulator's band edges, were calculated once beforehand, and aren't among this design's timed runs.", "check_against_measurements": {"summary": "The work of adhesion was compared with published wetting, mostly read at second hand (Samsonov 1980, Xiao 1996, Nicholas 1998, Frage 2002, and others). Nearly all is of liquid drops, whose works were divided by 0.78, the median ratio of the liquids' measured tensions to the calculated surface energies. Only six pairs on these crystals were scored, too few for a verdict. Changes between Ag, Cu, Co and Ni on TiN were 0.89 J/m² off, against 1.68 for predicting none. The one change of substrate was 2.7 J/m² off, against a single doubtful angle for Co on ZrN, so the least change is supported only for a change of metal. On TiN and TiC, Ag, Cu, Co and Sn came out 0.5 to 1.2 J/m² too high. Pairs that reacted in the laboratory or were disputed were left out, though some are allowed here, such as Co on TiC. The angle was not scored, and the height is unchecked. Those six are all on the rock salt structure. Two that were found later, Cu on Mo₂C and Ag on Ti₂SnC, were missed by 0.1 and 0.2 J/m². The second was calculated to wet fully, so its value is just twice silver's surface energy. The other structures are unchecked, as are films of Sb, Bi and compounds.", "properties": {"work of adhesion": {"bar": "missed, with an error in a change of 1.30 J/m² where at most 0.45 was allowed, on 4 independent changes where 8 were needed", "least_change_taken_as_resolved": "1.5 J/m²"}}}, "work_of_adhesion_J_per_m2": 3.35, "work_to_part_J_per_m2": 3.35, "work_to_part_before_sides_relax_J_per_m2": 4.09, "work_to_part_by_PET_MAD_J_per_m2": 2.7, "contact_angle_degrees": 49, "metal_surface_energy_J_per_m2": 2.02, "ceramic_surface_energy_mean_of_both_faces_J_per_m2": 3.06, "first_layer_above_highest_ceramic_atom_angstrom": 1.56, "first_layer_to_nearest_ceramic_atom": {"Cu–W": {"least_angstrom": 2.4, "mean_angstrom": 2.69}, "Cu–C": {"least_angstrom": 1.98, "mean_angstrom": 3.02}}, "in_the_top_angstrom_of_a_cell_of_the_bare_face": "3 W and 3 C", "area_angstrom2": 49.1, "film_principal_strains": [0.0079, -0.0402], "angle_as_laid_between_film_shortest_in_plane_bond_and_face_shortest_repeat_degrees": 43.6, "k_mesh": [4, 4, 1], "crystals": ["W₂C is indexed in Pbcn, with a = 4.710 Å, b = 6.064 Å, c = 5.195 Å, as DFT relaxed it. It started from the Materials Project's entry mp-2034, which PET-MAD relaxed first."], "structure_relaxed_by_PET_MAD": {"cell_angstrom": [[7.013, 0.0, 0.0], [-3.164, 6.997, 0.0], [0.0, 0.0, 26.326]], "elements": ["W", "W", "C", "C", "W", "W", "C", "C", "W", "W", "W", "W", "W", "W", "C", "C", "W", "W", "C", "C", "W", "W", "W", "W", "W", "W", "C", "C", "W", "W", "C", "C", "W", "W", "W", "W", "Cu", "Cu", "Cu", "Cu", "Cu", "Cu", "Cu", "Cu", "Cu", "Cu", "Cu", "Cu", "Cu", "Cu", "Cu", "Cu", "Cu", "Cu", "Cu", "Cu", "Cu", "Cu", "Cu", "Cu", "Cu", "Cu", "Cu", "Cu", "Cu", "Cu", "Cu", "Cu"], "positions_angstrom": [[0.336, 6.706, 5.623], [2.642, 4.711, 5.773], [2.204, 1.266, 5.622], [0.563, 4.571, 5.5], [-1.43, 4.457, 6.158], [0.819, 2.601, 6.373], [4.114, 6.001, 6.308], [5.733, 2.38, 6.342], [3.662, 2.369, 6.717], [5.795, 0.372, 6.924], [1.677, 0.063, 7.44], [0.806, 5.139, 7.73], [3.631, 4.931, 8.267], [-1.152, 3.022, 8.517], [3.779, 2.855, 8.732], [2.195, 6.405, 8.719], [1.697, 2.727, 8.983], [3.946, 0.824, 9.302], [0.277, 4.201, 9.532], [1.859, 0.703, 9.532], [-0.228, 0.556, 9.756], [-1.191, 5.638, 10.05], [1.76, 5.309, 10.513], [3.947, 3.533, 10.728], [-0.24, 3.161, 11.232], [2.041, 1.273, 11.573], [-0.071, 1.064, 11.754], [-0.039, 3.827, 13.344], [4.807, 0.931, 11.992], [3.974, 5.992, 12.273], [3.461, 2.402, 12.559], [1.858, 5.931, 12.598], [-0.242, 5.782, 12.649], [2.015, 3.842, 12.951], [4.899, 3.634, 13.349], [0.007, 1.807, 13.648], [0.26, 4.381, 15.227], [3.327, 4.19, 15.338], [2.184, 6.335, 14.519], [0.053, 7.282, 15.261], [1.808, 2.299, 15.424], [-1.893, 5.862, 14.872], [3.772, 7.581, 15.754], [5.002, 2.08, 15.398], [-0.06, 2.431, 17.2], [3.46, 2.345, 17.233], [1.764, 4.105, 17.223], [0.05, 5.762, 17.202], [-1.477, 7.579, 17.258], [5.264, 4.091, 16.98], [3.605, 5.77, 17.248], [1.836, 7.454, 17.192], [0.014, 4.067, 19.046], [3.521, 4.067, 19.046], [1.853, 5.816, 19.046], [0.186, 7.565, 19.046], [1.682, 2.318, 19.046], [-1.653, 5.816, 19.046], [3.692, 7.565, 19.046], [5.188, 2.318, 19.046], [-0.071, 2.318, 20.826], [3.435, 2.318, 20.826], [1.767, 4.067, 20.826], [0.1, 5.816, 20.826], [-1.568, 7.565, 20.826], [5.274, 4.067, 20.826], [3.606, 5.816, 20.826], [1.939, 7.565, 20.826]]}, "structure_relaxed_by_DFT": {"cell_angstrom": [[7.013, 0.0, 0.0], [-3.164, 6.997, 0.0], [0.0, 0.0, 26.326]], "elements": ["W", "W", "C", "C", "W", "W", "C", "C", "W", "W", "W", "W", "W", "W", "C", "C", "W", "W", "C", "C", "W", "W", "W", "W", "W", "W", "C", "C", "W", "W", "C", "C", "W", "W", "W", "W", "Cu", "Cu", "Cu", "Cu", "Cu", "Cu", "Cu", "Cu", "Cu", "Cu", "Cu", "Cu", "Cu", "Cu", "Cu", "Cu", "Cu", "Cu", "Cu", "Cu", "Cu", "Cu", "Cu", "Cu", "Cu", "Cu", "Cu", "Cu", "Cu", "Cu", "Cu", "Cu"], "positions_angstrom": [[0.336, 6.706, 5.623], [2.642, 4.711, 5.773], [2.204, 1.266, 5.622], [0.563, 4.571, 5.5], [-1.43, 4.457, 6.158], [0.819, 2.601, 6.373], [4.114, 6.001, 6.308], [5.733, 2.38, 6.342], [3.662, 2.369, 6.717], [5.795, 0.372, 6.924], [1.677, 0.063, 7.44], [0.806, 5.139, 7.73], [3.631, 4.931, 8.267], [-1.152, 3.022, 8.517], [3.779, 2.855, 8.732], [2.195, 6.405, 8.719], [1.697, 2.727, 8.983], [3.946, 0.824, 9.302], [0.277, 4.201, 9.532], [1.859, 0.703, 9.532], [-0.232, 0.568, 9.746], [-1.181, 5.635, 10.062], [1.778, 5.302, 10.497], [3.951, 3.561, 10.725], [-0.232, 3.171, 11.224], [2.015, 1.271, 11.576], [-0.085, 1.081, 11.736], [-0.078, 3.827, 13.306], [4.799, 0.976, 11.992], [3.937, 6.016, 12.29], [3.431, 2.429, 12.556], [1.833, 5.961, 12.575], [-0.262, 5.798, 12.661], [1.99, 3.865, 12.964], [4.866, 3.655, 13.339], [0.016, 1.816, 13.63], [0.19, 4.336, 15.199], [3.327, 4.196, 15.305], [2.125, 6.309, 14.543], [0.026, 7.367, 15.14], [1.776, 2.339, 15.393], [-1.886, 5.87, 14.886], [3.753, 7.585, 15.695], [5.03, 2.138, 15.39], [-0.071, 2.43, 17.148], [3.442, 2.363, 17.176], [1.744, 4.132, 17.16], [0.041, 5.81, 17.103], [-1.49, 7.602, 17.189], [5.264, 4.115, 16.962], [3.593, 5.787, 17.186], [1.821, 7.47, 17.126], [0.006, 4.086, 18.966], [3.512, 4.086, 18.966], [1.845, 5.835, 18.966], [0.177, 7.584, 18.966], [1.674, 2.337, 18.966], [-1.662, 5.835, 18.966], [3.684, 7.584, 18.966], [5.18, 2.337, 18.966], [-0.08, 2.337, 20.747], [3.427, 2.337, 20.747], [1.759, 4.086, 20.747], [0.092, 5.835, 20.747], [-1.576, 7.584, 20.747], [5.266, 4.086, 20.747], [3.598, 5.835, 20.747], [1.93, 7.584, 20.747]]}, "run_times": ["search of a film's placings with PET-MAD (68 atoms): 67 s on 16 vCPUs (AMD EPYC).", "r²SCAN+rVV10 relaxation of a slab, 5 runs (32 to 68 atoms): 38 to 416 s each on 16 vCPUs (AMD EPYC, Intel Xeon)."]}